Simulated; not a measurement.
{"formula": "LaCu3Zn2", "space_group": "Cmmm", "property": "orbital make-up of the electronic states", "method": {"name": "r²SCAN, with Löwdin's projections of the states", "program": "our DFT code", "known_error": "In our tests on 61 crystals, our DFT code and VASP agreed within 0.05 eV on a centre and 1 point on a share nine times in ten, but another choice of orbitals often changes a share by 10 to 60% of itself, and typically moves a centre by 0.1 eV, or by 0.3 for an early metal's d and 0.7 for a metal's p."}, "notes": ["Our DFT code projects the states on free atoms' orbitals, made orthogonal by Löwdin's method, and our own script averages over energy, so counts and shares are approximate.", "A shell's centre is the mean energy of the middle 80% of its filled states, over all its element's atoms, and its marks are the means around their 10% and 90% points. Its count includes its share of the bonds, so a formally empty shell has one too.", "In our tests against measurement (in arXiv:1505.05245 and arXiv:2007.11150), r²SCAN put the d states of Zn and Cd 1.6 to 3.2 eV too high.", "Energies are from the Fermi level, and states are counted down to −12 eV, or −17 for La 5d and Zn 3d. A shell may have gaps between its marks, so its centre is a mean and needn't be a level. Weight in a distant band can pull a mark far out, and the centre too.", "Densities of states are of both spins, and are converged to about 5%, except beside narrow peaks and in dips. Those at the Fermi level are averaged over about 0.1 eV, so beside a steep edge they take in its tail.", "The d shell of La is wide enough to take in part of the neighbours' states, so its weight in the filled states and at the Fermi level can be too high.", "The f shell of La is empty in the free atom, so its count is mixed in from other states, and its weight in the filled states and at the Fermi level depends much on the projection."], "caution": "Some of these results are doubtful; see the notes after them.", "structure": {"cell": {"a": 5.262, "b": 9.01, "c": 4.162}, "sites": [["La", "2a", 0, 0, 0], ["Cu", "2c", 0.5, 0, 0.5], ["Cu", "4i", 0, 0.3381, 0], ["Zn", "4f", 0.25, 0.25, 0.5]], "relaxed_in": "r²SCAN", "starting_structure": "a guess, made by putting other elements into another crystal's structure, and relaxing or resizing it with learned potentials"}, "values": {"filled_shells": {"La 5d": {"electrons_per_atom": 2.8, "centre_eV": -2.21, "lower_mark_eV": -6.0, "upper_mark_eV": -0.2}, "La 4f": {"electrons_per_atom": 0.2, "centre_eV": -2.14, "lower_mark_eV": -4.8, "upper_mark_eV": -0.2}, "Cu 3d": {"electrons_per_atom": 9.8, "centre_eV": -3.1, "lower_mark_eV": -4.0, "upper_mark_eV": -2.3}, "Zn 3d": {"electrons_per_atom": 10.0, "centre_eV": -7.37, "lower_mark_eV": -7.7, "upper_mark_eV": -7.0}}, "states_at_the_fermi_level_per_eV_per_atom": 0.52, "mean_states_per_eV_per_atom_in_ranges_from_the_fermi_level": {"−1.5 to 0 eV": 0.47, "−0.3 to 0 eV": 0.52, "0 to 0.3 eV": 0.51, "0 to 1.5 eV": 0.41}, "shares_at_the_fermi_level_percent": {"La 5d": 45, "Cu 3d": 11, "La 4f": 3, "Zn 3d": 1, "the rest": 40}, "states_at_the_fermi_level_per_eV_per_atom_of_its_element": {"La 5d": 1.4, "La 4f": 0.1, "Cu 3d": 0.11, "Zn 3d": 0.011}}, "ground_state": {"method": "r²SCAN", "program": "our DFT code", "energy_above_hull_meV_per_atom": 0, "magnetic_order": "none"}, "notes_on_the_results": {"notes": ["Within 1.5 eV of the Fermi level the density of states, per eV and atom and averaged over about 0.1 eV, is highest (0.60) at −0.45 eV. Within 1.5 eV of the Fermi level it is lowest (0.31) at −1.40 eV.", "The rest of the states lies in shells that aren't named, such as most elements' outer s, or in no orbital, as between the atoms. At the Fermi level it is so large that the named shells are a poor description. Most metals' empty p shells aren't projected on, so their neighbours' counts and shares take in part of that weight.", "The remaining notes are on the crystal's structure and ground state.", "Learned potentials relaxed some other structures of this formula and put them higher, and DFT didn't calculate them, so one may still be lower."]}, "run_times": {"this_property": ["Our DFT code, r²SCAN single point with density of states (6 atoms, 576 k-points, 3,600-point k-mesh for the density of states): 22 s on 16 vCPUs (AMD EPYC)."]}}